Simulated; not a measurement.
{"formula": "KCr3S5", "space_group": "C2/m", "property": "band gap and magnetic moments under pressure", "method": {"name": "r²SCAN, from cells of slightly less and more volume with the shape and atoms relaxed, at 0 K", "program": "dft", "known_error": "In our tests of r²SCAN on nine mostly stiff crystals without moments, the gap's dE/d ln V was on average 1.0 eV from the measured one and its dE/dP 7 meV per GPa, though a soft crystal's error per GPa can be many times that, and those tests say nothing of a magnet's slopes."}, "notes": ["The remaining notes are on the crystal's structure and ground state.", "r²SCAN can choose the wrong magnetic order, or give one to a crystal that really has none."], "caution": "The crystal's structure or ground state is in some doubt; see the notes after the results.", "structure": {"cell": {"a": 19.297, "b": 3.523, "c": 12.169, "beta": 123.39}, "sites": [["K", "4i", 0.2463, 0, 0.327], ["Cr", "2a", 0, 0, 0], ["Cr", "2c", 0, 0, 0.5], ["Cr", "4i", 0.3368, 0, 0.1119], ["Cr", "4i", 0.4827, 0, 0.7273], ["S", "4i", 0.0737, 0, 0.8909], ["S", "4i", 0.0959, 0, 0.4234], ["S", "4i", 0.2433, 0, 0.8827], ["S", "4i", 0.4176, 0, 0.8455], ["S", "4i", 0.4251, 0, 0.3494]], "relaxed_in": "r²SCAN", "starting_structure": "a calculated one from the Materials Project"}, "values": {"gap_slope_with_pressure_meV_per_GPa": -22.0, "gap_slope_with_log_volume_eV": 1.22, "least_direct_gap_slope_with_log_volume_eV": 1.06, "log_moment_slope_with_log_volume": 0.3, "hydrostatic_bulk_modulus_GPa": 55.4}, "ground_state": {"method": "r²SCAN", "program": "dft", "energy_above_hull_meV_per_atom": 0, "band_gap_eV": 1.34, "magnetic_order": "antiferromagnetic"}, "notes_on_the_results": {"notes": ["With 2% less and more volume (steps of 0.02 in ln V), and the shape and atoms relaxed, in the same magnetic order, the pressure changes by +1.17 and −1.05 GPa, which is a bulk modulus of 55.4 GPa. Each 1% of volume changes a by 0.58%, b by 0.23% and c by 0.30%, and the angles too.", "The r²SCAN gap changes by −27 meV when squeezed and by +22 meV when stretched, so dE/d ln V is 1.22 eV and dE/dP is −22.0 meV per GPa.", "The least direct gap changes by −23 meV when squeezed and by +19 meV when stretched, so its dE/d ln V is 1.06 eV and its dE/dP is −19.1 meV per GPa.", "The integral of the spin density's size, which is 1.09 μB per atom, changes by −0.60% when squeezed and by +0.59% when stretched, so d ln m/d ln V is 0.30.", "The remaining notes are on the crystal's structure and ground state.", "In its magnetic order, a distortion shifts atoms by up to 0.04 Å, which is averaged out in the structure that is given.", "Without a U, the gap in r²SCAN of a compound with moments on an open d shell can be several times too narrow."]}, "run_times": {"this_property": ["r²SCAN relaxation in a fixed cell, 7 runs (36 atoms, 90 k-points, spin-polarised): from 1.7 min (1 step) to 6.4 min (5 steps) on 16 vCPUs (AMD EPYC), summing to 27 min.", "r²SCAN single point with band energies, 3 runs (36 atoms, 90 k-points, bands at 30 k-points, spin-polarised): 80 to 95 s each on 16 vCPUs (AMD EPYC), summing to 4.4 min.", "Together these used 8.4 vCPU-hours."]}}